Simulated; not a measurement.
{"title": "On InF₃(01-12), one In atom takes 3 tfac in exchange for the surface's halide", "sort": "ligand exchange", "process": "A model of a step in thermal atomic layer etching. Materials and reagents are varied systematically, so this pair needn't be a known or workable etch.", "surface": "InF₃(01-12). The reacting atom is one of the top In atoms, chosen for its low coordination. It starts with 6 F as neighbours, of which no F is terminal.", "notation": "Each energy is that of its equation's right side less the left, so it's negative where energy is released. What isn't in square brackets is a gas. tfac is trifluoroacetylacetonate.", "series": [{"series": "On fluorides and fluorinated surfaces, a metal atom takes 3 tfac in exchange for the surface's halide", "what_changes": "the surface", "here": "InF₃(01-12)"}, {"series": "On InF₃(01-12), one In atom takes 3 of an anionic ligand in exchange for the surface's halide", "what_changes": "the ligand", "here": "tfac"}, {"series": "On InF₃(01-12), one In atom takes one tfac after another", "what_changes": "their number", "here": 3}, {"series": "On fluorides and fluorinated surfaces, a metal atom takes as many tfac as its valence", "what_changes": "the surface", "here": "InF₃(01-12)"}], "method": {"slab": "The slab was cut from the crystal, at r²SCAN+rVV10's lattice, as a stoichiometric and nonpolar one whose ending the learned potential PET-MAD chose. Both its sides were relaxed in r²SCAN+rVV10 before its lowest atoms were held. As it relaxed, the face rebuilt itself, so that its top octahedra share edges in pairs, and none has a terminal F. For this record DFT relaxed all but the 24 held atoms of the slab's 96 (In₂₄F₇₂), in a periodic cell of 11.46 by 11.74 Å at 61° (1.17 nm²) that is 30 Å high.", "dft": "Plane-wave PAW DFT in our DFT code, with a cutoff of 570 eV (around which the plane waves fade out), the Γ point alone, Gaussian smearing of 0.02 eV and a dipole correction. Each gas is one molecule in a box, at the same cutoff. Structures were converged on r²SCAN+rVV10's own forces, to 0.03 eV/Å unless a doubt says otherwise, by our optimiser, in which a learned potential only chooses the next point. Each energy is then a single point with a search for lower electronic states, magnetic ones included. The values in HSE06-D3(BJ), rev-vdW-DF2, RPBE and ωB97M-V are such single points on r²SCAN+rVV10's structures, and not those methods' own minima or saddles. RPBE has no dispersion term, so can put a state that dispersion binds, as it does a large adsorbed molecule, far too high.", "search": "Each changed surface was searched with the potential PET-MAD-S 1.6, learned from r²SCAN without spin, with D3(BJ) added, in 480 to 672 relaxations from random starts, short hot dynamics, ligands placed anew and hops of anions. Only forms in which every ligand is whole and bonded to the reacting atom, and no other metal atom has moved by over 1.6 Å, were counted. Those counts include a deeper search, from new starts and with more moves of anions, for the surface with 2 tfac on its In atom and 2 F fewer, the surface with 3 tfac on its In atom and 3 F fewer and the surface without its In atom and 3 F. For the surface with 3 tfac on its In atom and 3 F fewer, DFT also relaxed a form that was found from another start. The vacancy was also searched without the limit on moves, which found nothing over 0.1 eV below the given form. More starts were then made from these states' forms and their relatives' (with other ligands, or more or fewer, on this slab or a like one), and most were first relaxed and ranked with a second learned potential. Such a start led DFT to the given form of [the surface without its In atom and 3 F]. This record's counts and times leave out that ranking, and the starts that weren't kept. Molecules' shapes and spins were searched with the learned potential OrbMol-v2. DFT relaxed the lowest one or few of each, and its own lowest is given. A lower form may exist.", "crystal": "The bulk crystal is InF₃ in the space group R-3c, relaxed in r²SCAN+rVV10, with a 5×5×5 mesh of k-points."}, "known_errors": ["This sort missed our check against the temperatures at which chlorosilanes and TiCl₄ begin to etch fluoride powders, which tests only an order. Over 17 cases, the energy of an atom's whole removal from one flat face in r²SCAN+rVV10 put 28 of 38 like pairs (74%) in the measured order, where the mark was 75% and chance gives 50%. Those cases rest on seven slabs, and no other ligand or sort of surface was tested.", "A search with twice the effort and another seed led DFT to a form of one of the changed surfaces over 0.1 eV lower in 11 of 46 repeated cases (by up to 1.33 eV). Those repeats were made without any deeper search. On halides, slabs with 1.5 to 2.1 times the atoms changed 12 cases' energies by 0.076 eV on average (2.1% of their mean size), and by at most 0.22. VASP, on the same structures and where it found the same total moments, changed 26 cases' energies by 0.035 eV on average (1.3% of their mean size), and by at most 0.18. A finer k-mesh changed 24 cases' energies by 0.007 eV on average (0.2% of their mean size), and by at most 0.08.", "With two or more ligands on the atom, one search alone can miss a far lower form. ", "Molecules and crystals passed our check of the changes between like cases, against measured or tabulated enthalpies, which include the vibrations that these energies lack. r²SCAN+rVV10's mean errors, with their shares of the enthalpies' mean size, were 0.17 eV (5%) for 19 sublimations of halides, 0.10 eV (9%) for 13 gaseous dimers and adducts, 0.31 eV (33%) for 9 gas reactions that each exchange two to four F for Cl (half of it from InF₃ alone) and 0.33 eV (35%) for 4 reactions that form gaseous acetylacetonates. In the first two groups its values mostly lie above the enthalpies. On r²SCAN+rVV10's structures the four shares were 4, 8, 50 and 52% in HSE06-D3(BJ); 11, 10, 39 and 46% in rev-vdW-DF2; 43, 42, 41 and 53% in RPBE; 4, 5, 35 and 24% in ωB97M-V.", "Energies are electronic ones, extrapolated to no smearing, with no zero-point, thermal or entropy terms and no spin–orbit coupling. They hold for this slab and coverage, and the slab's size wasn't varied for this case.", "These are differences between minima. No barrier was calculated, nor any decomposition of the ligands, and each gas is the one written molecule, though some would condense or form larger ones."], "doubts": ["Some of these results are doubtful; see the notes after them."], "values": [{"quantity": "energy to take up the last ligand from its acid", "definition": "[the surface with 2 tfac on its In atom and 2 F fewer] + Htfac → [the surface with 3 tfac on its In atom and 3 F fewer] + HF", "eV": {"r²SCAN+rVV10": 0.46, "HSE06-D3(BJ)": 0.8, "rev-vdW-DF2": 0.56, "RPBE": 1.59, "ωB97M-V": 0.38}, "agreement": "The 4 methods with dispersion agree on the sign, and span 0.42 eV, or 91% of r²SCAN+rVV10's value. RPBE, without dispersion, has the same sign as r²SCAN+rVV10."}, {"quantity": "energy for the atom to leave with its ligands", "definition": "[the surface with 3 tfac on its In atom and 3 F fewer] → [the surface without its In atom and 3 F] + In(tfac)₃", "eV": {"r²SCAN+rVV10": 2.85, "HSE06-D3(BJ)": 2.11, "rev-vdW-DF2": 1.94, "RPBE": -1.56, "ωB97M-V": 2.77}, "agreement": "The 4 methods with dispersion agree on the sign, and span 0.91 eV, or 32% of r²SCAN+rVV10's value. RPBE, without dispersion, has the opposite sign to r²SCAN+rVV10."}, {"quantity": "energy for the atom to leave as its plain halide", "definition": "[the starting surface] → [the surface without its In atom and 3 F] + InF₃", "eV": {"r²SCAN+rVV10": 4.86, "HSE06-D3(BJ)": 4.41, "rev-vdW-DF2": 3.85, "RPBE": 2.49, "ωB97M-V": 4.68}, "agreement": "The 4 methods with dispersion agree on the sign, and span 1.01 eV, or 21% of r²SCAN+rVV10's value. RPBE, without dispersion, has the same sign as r²SCAN+rVV10."}, {"quantity": "energy of the whole removal from this site", "definition": "[the starting surface] + 3 Htfac → [the surface without its In atom and 3 F] + In(tfac)₃ + 3 HF", "eV": {"r²SCAN+rVV10": 3.02, "HSE06-D3(BJ)": 2.69, "rev-vdW-DF2": 2.46, "RPBE": 1.85, "ωB97M-V": 2.71}, "agreement": "The 4 methods with dispersion agree on the sign, and span 0.56 eV, or 19% of r²SCAN+rVV10's value. RPBE, without dispersion, has the same sign as r²SCAN+rVV10."}, {"quantity": "energy of the whole removal from the bulk crystal", "definition": "[one In atom's share of the bulk crystal] + 3 Htfac → In(tfac)₃ + 3 HF", "eV": {"r²SCAN+rVV10": 1.83, "HSE06-D3(BJ)": 1.61, "rev-vdW-DF2": 1.55, "RPBE": 1.3, "ωB97M-V": 1.55}, "agreement": "The 4 methods with dispersion agree on the sign, and span 0.28 eV, or 15% of r²SCAN+rVV10's value. RPBE, without dispersion, has the same sign as r²SCAN+rVV10."}], "notes": ["In the search for the surface with 2 tfac on its In atom and 2 F fewer, the learned potential met a form 0.27 eV below its own lowest, in which a ligand was no longer bonded to the reacting atom, and which DFT didn't calculate. That form was passed over, so the state may be metastable.", "With 2 tfac, 1 of the surface's own F has gone to a new site, and that state's energy includes this, on which the methods can differ much.", "In the search for the surface with 3 tfac on its In atom and 3 F fewer, the learned potential met a form 0.37 eV below the given one, in which a ligand was no longer bonded to the reacting atom, and which DFT didn't calculate. That form was passed over, so the state may be metastable.", "With 3 tfac, the In atom has moved 5.3 Å from its site, and is already partly removed."], "states": {"about": "All of these are r²SCAN+rVV10's, unless a key names another method. An atom's number is its place in the cell, and a bonded neighbour is any atom within about 1.3 times the sum of the covalent radii. A slab's gap and edges are those of the whole thin slab at its k-points, surface states and underside included, so they aren't the material's own. Where a molecule has no bound empty level, its LUMO is a state of its box. The dipole is the whole cell's, and is positive where its positive end is on top. Numbers differ from state to state. Positions are those of the reacting atom, its ligands and their bonded neighbours, or of the atoms around a vacancy, with the vacuum along +z.", "each": [{"state": "the starting surface", "formula": "In₂₄F₇₂", "bonded_neighbours_Å": {"In22": "F41 2.08, F42 2.08, F74 2.09, F86 2.09, F88 2.10, F91 2.13"}, "bonds_that_tie_it_to_the_surface_Å": {"In22": [2.08, 2.08, 2.09, 2.09, 2.1, 2.13]}, "bader_charges_e": {"In22": 2.23}, "gap_eV": {"r²SCAN+rVV10": 4.75, "HSE06-D3(BJ)": 6.19}, "band_edges_from_the_vacuum_eV": {"r²SCAN+rVV10": {"highest_filled": -9.62, "lowest_empty": -4.87}, "HSE06-D3(BJ)": {"highest_filled": -10.73, "lowest_empty": -4.55}}, "dipole_e_Å": -0.01, "positions_Å": "In22 2.01 -0.08 14.93; F41 0.46 1.10 15.64; F42 1.37 0.62 13.08; F74 3.32 1.38 15.64; F86 3.42 -1.03 13.72; F88 0.45 -1.48 14.90; F91 3.22 -1.28 16.20"}, {"state": "the surface with 2 tfac on its In atom and 2 F fewer", "formula": "In₂₄C₁₀H₈O₄F₇₆", "other_starts_relaxed_by_dft_lie_higher_by_eV": [0.07, 0.22, 0.28, 0.67], "bonded_neighbours_Å": {"In22": "F41 2.07, F89 2.09, F73 2.09, F86 2.09, O118 2.10, O104 2.29"}, "bonds_that_tie_it_to_the_surface_Å": {"In22": [2.07, 2.09, 2.09, 2.09]}, "ligands'_bonds_to_metal_atoms_Å": ["tfac: O95–In21 2.11, O104–In21 2.27, O104–In22 2.29", "tfac: O109–In24 2.10, O118–In22 2.10"], "rise_from_its_starting_place_Å": 0.19, "bader_charges_e": {"In22": 2.2, "O95": -1.18, "O104": -1.24, "O109": -1.22, "O118": -1.24, "sum over the ligands": -1.3}, "gap_eV": {"r²SCAN+rVV10": 2.43, "HSE06-D3(BJ)": 3.23}, "dipole_e_Å": 0.3}, {"state": "the surface with 3 tfac on its In atom and 3 F fewer", "formula": "In₂₄C₁₅H₁₂O₆F₇₈", "other_starts_relaxed_by_dft_lie_higher_by_eV": [0.44, 0.63, 0.63, 0.63, 0.64, 0.64, 0.66], "bonded_neighbours_Å": {"In22": "F86 2.07, F74 2.17, F70 2.45, O122 2.16, O94 2.19, O117 2.27, O103 2.28"}, "bonds_that_tie_it_to_the_surface_Å": {"In22": [2.07, 2.17, 2.45]}, "ligands'_bonds_to_metal_atoms_Å": ["tfac: O94–In22 2.19, O103–In17 2.27, O103–In22 2.28", "tfac: O108–In19 2.20, O117–In19 2.40, O117–In22 2.27", "tfac: O122–In22 2.16, O131–In21 2.10, O131–In22 2.73"], "rise_from_its_starting_place_Å": 1.4, "bader_charges_e": {"In22": 2.16, "O94": -1.21, "O103": -1.23, "O108": -1.18, "O117": -1.25, "O122": -1.22, "O131": -1.24, "sum over the ligands": -1.98}, "gap_eV": {"r²SCAN+rVV10": 2.18, "HSE06-D3(BJ)": 2.97}, "band_edges_from_the_vacuum_eV": {"r²SCAN+rVV10": {"highest_filled": -6.68, "lowest_empty": -4.51}, "HSE06-D3(BJ)": {"highest_filled": -7.16, "lowest_empty": -4.2}}, "dipole_e_Å": 0.16, "positions_Å": "In17 1.85 4.53 14.85; In19 -4.50 5.50 15.37; In21 -0.40 1.17 14.34; In22 -1.29 3.76 16.33; F70 0.19 3.25 14.44; F74 -2.32 5.07 14.94; F86 -2.04 2.16 15.25; O94 -1.40 5.68 17.38; C95 -0.66 6.00 18.36; C96 -1.31 7.07 19.26; F97 -0.42 7.72 20.02; F98 -2.19 6.48 20.08; F99 -1.96 7.98 18.53; C100 0.58 5.50 18.74; C101 1.34 4.62 17.96; C102 2.74 4.29 18.36; O103 0.90 4.09 16.87; H104 1.02 5.89 19.64; H105 2.89 3.21 18.27; H106 2.96 4.62 19.37; H107 3.44 4.77 17.67; O108 -4.54 6.33 17.41; C109 -4.84 5.73 18.47; C110 -5.53 6.66 19.48; F111 -4.84 7.79 19.65; F112 -5.70 6.09 20.69; F113 -6.75 7.00 19.02; C114 -4.68 4.39 18.79; C115 -4.04 3.49 17.93; C116 -4.02 2.04 18.25; O117 -3.50 3.88 16.83; H118 -5.06 4.02 19.73; H119 -3.78 1.87 19.30; H120 -3.32 1.50 17.61; H121 -5.02 1.64 18.07; O122 -1.22 2.88 18.30; C123 -0.45 2.17 18.99; C124 -0.60 2.38 20.52; F125 0.59 2.71 21.07; F126 -1.02 1.25 21.12; F127 -1.47 3.34 20.80; C128 0.50 1.22 18.62; C129 0.72 0.81 17.29; C130 1.61 -0.33 16.96; O131 0.13 1.44 16.35; H132 1.03 0.70 19.41; H133 2.32 -0.01 16.19; H134 2.13 -0.73 17.82; H135 1.01 -1.14 16.52"}, {"state": "Htfac", "formula": "C₅H₅O₂F₃", "bonded_neighbours_Å": {"H1": "O11 1.02"}, "bader_charges_e": {"H1": 0.65, "O11": -1.19}}, {"state": "HF", "formula": "HF", "bonded_neighbours_Å": {"H1": "F2 0.92"}, "bader_charges_e": {"H1": 0.72, "F2": -0.72}}, {"state": "the surface without its In atom and 3 F", "formula": "In₂₃F₆₉", "other_starts_relaxed_by_dft_lie_higher_by_eV": [0.22, 0.49, 0.71, 0.75], "bonded_neighbours_Å": {"F41": "In21 2.05, In8 2.10", "In21": "F40 1.93, F34 2.05, F41 2.05, F81 2.09, F69 2.09", "F40": "In21 1.93", "F84": "In9 2.07, In23 2.17", "F72": "In20 2.10, In17 2.14", "In23": "F59 2.07, F75 2.09, F68 2.10, F87 2.10, F74 2.15, F84 2.17", "F87": "In23 2.10, In9 2.14", "In9": "F84 2.07, F77 2.09, F82 2.10, F88 2.10, F43 2.10, F87 2.14"}, "gap_eV": {"r²SCAN+rVV10": 3.93, "HSE06-D3(BJ)": 5.39}, "dipole_e_Å": -0.36, "positions_Å": "In9 -5.19 -0.58 14.92; In21 -0.12 1.24 14.42; In23 -7.16 -3.26 14.96; F40 -0.06 1.31 16.34; F41 1.30 0.51 13.12; F72 3.00 3.24 15.85; F84 -6.94 -1.30 14.07; F87 -6.02 -2.05 16.24"}, {"state": "In(tfac)₃", "formula": "InC₁₅H₁₂O₆F₉", "bonded_neighbours_Å": {"In1": "O25 2.13, O16 2.13, O39 2.14, O11 2.14, O2 2.15, O30 2.15"}, "bader_charges_e": {"In1": 2.09, "O2": -1.21, "O11": -1.23, "O16": -1.2, "O25": -1.22, "O30": -1.21, "O39": -1.22}, "homo_lumo_gap_eV": {"r²SCAN+rVV10": 3.53, "HSE06-D3(BJ)": 4.37}, "positions_Å": "In1 11.08 9.93 10.23; O2 10.27 11.01 8.55; C3 10.42 12.26 8.42; C4 9.37 12.86 7.47; F5 9.39 12.24 6.28; F6 9.55 14.17 7.24; F7 8.15 12.71 7.99; C8 11.35 13.10 9.00; C9 12.36 12.69 9.89; C10 13.34 13.70 10.40; O11 12.52 11.51 10.32; H12 11.31 14.14 8.73; H13 13.25 14.66 9.90; H14 14.35 13.31 10.28; H15 13.18 13.83 11.47; O16 12.27 8.66 8.99; C17 13.14 7.84 9.42; C18 13.87 7.14 8.26; F19 12.99 6.47 7.50; F20 14.79 6.26 8.68; F21 14.48 8.04 7.48; C22 13.50 7.53 10.72; C23 12.91 8.08 11.87; C24 13.39 7.63 13.22; O25 11.99 8.95 11.88; H26 14.27 6.79 10.85; H27 14.19 6.90 13.16; H28 12.54 7.21 13.77; H29 13.72 8.51 13.78; O30 9.79 11.11 11.48; C31 8.53 11.08 11.36; C32 7.86 12.33 11.96; F33 8.22 12.48 13.25; F34 6.52 12.30 11.91; F35 8.27 13.42 11.30; C36 7.72 10.12 10.78; C37 8.19 8.92 10.19; C38 7.20 7.94 9.65; O39 9.41 8.60 10.08; H40 6.66 10.28 10.79; H41 7.46 6.94 10.01; H42 7.30 7.92 8.56; H43 6.18 8.18 9.91"}, {"state": "InF₃", "formula": "InF₃", "bonded_neighbours_Å": {"In1": "F4 1.92, F3 1.92, F2 1.92"}, "bader_charges_e": {"In1": 2.05, "F4": -0.68}}]}, "notes_on_the_results": {"doubts": ["In the surface with 3 tfac on its In atom and 3 F fewer the ligands come within 2.4 Å of their periodic images, so its energy is that of a crowded layer."]}, "run_times": ["r²SCAN+rVV10 relaxation in our DFT code, with the learned potential PET-MAD choosing the steps, 24 runs (92 to 135 atoms): 27 to 333 s each on 16 vCPUs (AMD EPYC, AMD EPYC 9755, Intel Xeon, Intel Xeon 6975P-C).", "r²SCAN+rVV10 single point in our DFT code, with a search for lower electronic states, 24 runs (92 to 135 atoms): 34 to 179 s each on 16 vCPUs (AMD EPYC, AMD EPYC 9755, Intel Xeon, Intel Xeon 6975P-C, Intel Xeon Platinum 8259CL).", "search for low forms with the learned potential PET-MAD and D3(BJ), 9 runs (92 to 135 atoms): 1,217 to 6,082 s each on 16 vCPUs (AMD EPYC, Intel Xeon).", "search for low forms with the learned potential PET-MAD and D3(BJ) (96 atoms): 1,426 s on 32 vCPUs (AMD EPYC).", "rev-vdW-DF2 single point in our DFT code, with a search for lower electronic states, 5 runs (92 to 135 atoms): 29 to 106 s each on 16 vCPUs (AMD EPYC, AMD EPYC 9755, Intel Xeon).", "RPBE single point in our DFT code, with a search for lower electronic states, 5 runs (92 to 135 atoms): 19 to 54 s each on 16 vCPUs (AMD EPYC, AMD EPYC 9755).", "HSE06-D3(BJ) single point in our DFT code, with a search for lower electronic states, 2 runs (92 to 96 atoms): 15 s each on one H200.", "ωB97M-V single point in our DFT code, with a search for lower electronic states, 2 runs (92 to 96 atoms): 20 to 52 s each on one H200.", "HSE06-D3(BJ) single point in our DFT code, with a search for lower electronic states, 3 runs (92 to 135 atoms): 12 to 20 s each on one H100.", "ωB97M-V single point in our DFT code, with a search for lower electronic states, 3 runs (92 to 135 atoms): 25 to 36 s each on one H100.", "search for a molecule's low forms with the learned potential OrbMol-v2, 4 runs (2 to 43 atoms): 16 to 435 s each on 8 vCPUs (AMD EPYC).", "r²SCAN+rVV10 relaxation of a molecule in our DFT code, with the learned potential OrbMol-v2 choosing the steps, 4 runs (2 to 43 atoms): 12 to 123 s each on 16 vCPUs (AMD EPYC, Intel Xeon).", "r²SCAN+rVV10 single point of a molecule in our DFT code, with a search for lower electronic states, 2 runs (15 to 43 atoms): 43 to 63 s each on 16 vCPUs (AMD EPYC).", "rev-vdW-DF2 single point of a molecule in our DFT code, with a search for lower electronic states, 2 runs (15 to 43 atoms): 20 to 44 s each on 16 vCPUs (AMD EPYC).", "RPBE single point of a molecule in our DFT code, with a search for lower electronic states, 2 runs (15 to 43 atoms): 10 to 205 s each on 16 vCPUs (AMD EPYC, Intel Xeon).", "HSE06-D3(BJ) single point of a molecule in our DFT code, with a search for lower electronic states (15 atoms): 19 s on one H200.", "ωB97M-V single point of a molecule in our DFT code, with a search for lower electronic states (15 atoms): 22 s on one H200.", "r²SCAN+rVV10 single point of a molecule in our DFT code, with a search for lower electronic states, 2 runs (2 to 4 atoms): 32 to 34 s each on 8 vCPUs (AMD EPYC).", "rev-vdW-DF2 single point of a molecule in our DFT code, with a search for lower electronic states, 2 runs (2 to 4 atoms): 18 to 21 s each on 8 vCPUs (AMD EPYC).", "RPBE single point of a molecule in our DFT code, with a search for lower electronic states, 2 runs (2 to 4 atoms): 9 to 11 s each on 8 vCPUs (AMD EPYC).", "HSE06-D3(BJ) single point of a molecule in our DFT code, with a search for lower electronic states, 2 runs (2 to 4 atoms): 19 to 23 s each on 8 vCPUs (AMD EPYC).", "ωB97M-V single point of a molecule in our DFT code, with a search for lower electronic states, 2 runs (2 to 4 atoms): 58 to 66 s each on 8 vCPUs (AMD EPYC).", "HSE06-D3(BJ) single point of a molecule in our DFT code, with a search for lower electronic states (43 atoms): 237 s on 16 vCPUs (Intel Xeon).", "a run of our DFT code that needed more memory (43 atoms): 86 s on 16 vCPUs (AMD EPYC).", "ωB97M-V single point of a molecule in our DFT code, with a search for lower electronic states (43 atoms): 1,010 s on 32 vCPUs (Intel Xeon).", "r²SCAN+rVV10 single point of the bulk crystal in our DFT code, with a search for lower electronic states (8 atoms): 4 s on 16 vCPUs (AMD EPYC).", "rev-vdW-DF2 single point of the bulk crystal in our DFT code, with a search for lower electronic states (8 atoms): 5 s on 16 vCPUs (AMD EPYC).", "RPBE single point of the bulk crystal in our DFT code, with a search for lower electronic states (8 atoms): 4 s on 16 vCPUs (AMD EPYC).", "HSE06-D3(BJ) single point of the bulk crystal in our DFT code, with a search for lower electronic states (8 atoms): 83 s on 16 vCPUs (AMD EPYC).", "ωB97M-V single point of the bulk crystal in our DFT code, with a search for lower electronic states (8 atoms): 22 s on one H200."]}